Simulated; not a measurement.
{"formula": "Rb3Ac(BO3)2", "space_group": "P-3m1", "property": "band gap", "method": {"name": "HSE06, without phonons or spin–orbit coupling, but for the values that name the coupling", "program": "dft", "known_error": "In our tests on crystals other than halides to which it gave 4 to 6 eV, HSE06 missed 14 measured band gaps by 0.4 eV on average, nearly always too narrow, and 28 edges of absorption by as much, either way."}, "notes": ["The change that spin–orbit coupling makes to the gap is from HSE06 made self-consistent with it."], "structure": {"cell": {"a": 5.824, "c": 7.253}, "sites": [["Rb", "1a", 0, 0, 0], ["Rb", "2d", "1/3", "2/3", 0.2296], ["Ac", "1b", 0, 0, 0.5], ["B", "2d", "1/3", "2/3", 0.7121], ["O", "6i", 0.1958, 0.8042, 0.7121]], "relaxed_in": "r²SCAN", "starting_structure": "a calculated one from the Alexandria database"}, "values": {"band_gap_eV": 4.34, "gap_type": "direct", "valence_top_at": "Γ", "conduction_bottom_at": "Γ", "least_direct_gap_eV": 4.34, "band_gap_with_spin_orbit_eV": 4.35, "least_direct_gap_with_spin_orbit_eV": 4.35}, "ground_state": {"method": "r²SCAN", "program": "dft", "energy_above_hull_meV_per_atom": 0, "band_gap_eV": 3.31, "band_gap_with_spin_orbit_eV": 3.31, "magnetic_order": "none"}, "run_times": {"this_property": ["HSE06 single point with band energies (12 atoms, 36 k-points, bands at 2 k-points): 21 s on 16 vCPUs (AMD EPYC).", "HSE06 single point (12 atoms, 18 k-points): 8 s on 16 vCPUs (AMD EPYC).", "HSE06+SOC single point (12 atoms, 18 k-points): 2.0 min on 16 vCPUs (AMD EPYC).", "Together these used 40 vCPU-minutes."]}}